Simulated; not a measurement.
{"subject": "A step of wet etching: the Si–Ge bond of SiF₃–GeH₃, attacked in water by peracetic acid, as an oxidant, with 3 further water molecules", "context": "The cluster is a free molecule that stands for one site of SiGe, with no lattice to hold it. The etchant is met in mixtures of HF, H₂O₂ and acetic acid. Clusters and etchants are crossed systematically, so this needn't be a workable etch, and one step's rate isn't a film's etch rate.", "cluster_smiles": "F[Si:1](F)(F)[GeH3:2]", "etchant_smiles": "[OH:3][O:4]C(C)=O", "numbered_atoms": "1 is the centre, 2 leaves it, and 3 or an atom like it attacks, and parts from 4. Protons on N, O, S and halogens are free to move, so the names are of the starting forms.", "total_charge": 0, "method": {"search": "A learned potential (OrbMol-v2), with a correction for the solvent that we fitted to DFT, searched at random for the complexes, intermediates and saddles, with protons passing directly or by way of the other molecules. It kept only paths on which the named etchant breaks the named bond, though a water may bind the centre too, and which leave the cluster's other bonds whole. So an attack by another of the molecules, on another bond or on a capping group may be faster. Most of that search ran on a quicker network that we taught to copy the potential, which then refined the lowest. All structures are closed shells, so no path by way of radicals, or of the solid's own electrons and holes, was searched.", "structures_and_vibrations": "B3LYP-D4 in PySCF, in a C-PCM continuum of water with SMD's radii (but at least 2 Å for metals), then converged the lowest candidates, followed each saddle downhill to both its ends by relaxations in short steps, and gave the vibrations, by differences of its forces. Its basis is def2-SVP on H to F, and def2-TZVP on heavier atoms without the main groups' f functions, with diffuse functions on N, chalcogens and halogens. Every structure, vibration and energy here is from DFT or beyond. ", "energies": "Final energies are single points by PySCF, in the def2-TZVPD basis with density fitting, in SMD's continuum of water at 25 °C, with SMD18's radii for Br and I and at least 2 Å for each metal. Elements past Kr have def2's scalar-relativistic core potentials, and there is no other relativity, no spin–orbit coupling and no counterpoise correction. The second continuum is C-PCM, with 1.2 times the van der Waals radii (1.32 Å for H, and at least 2.4 Å for metals) and no surface tensions. The values in a vacuum are on the same structures. There most ions with two or more negative charges don't bind their last electrons, which only the basis holds in. CCSD(T) is a composite estimate of its basis limit in a vacuum, with ωB97M-V's solvation energy added: Hartree–Fock in quadruple zeta, MP2's correlation extrapolated from triple and quadruple zeta (both by PySCF), and Psi4's DLPNO-CCSD(T) less its local MP2 in triple zeta, with its normal cut-offs, but for a tight one on pairs and looser ones on triples. The bases are jun-cc-pV(n+d)Z for H, B to F and Al to Cl, cc-pwCVnZ for the d block, and aug-cc-pwCVnZ less its highest diffuse shell for the heavier p block, with core potentials from Cu on. The d block's outer cores and the heavier p block's d shells are correlated, and other cores are frozen. On 14 small reactions of ours, the local approximation was 0.014 eV (0.6% of their mean size) from canonical CCSD(T) on average, and at most 0.04 eV (3%), and bound every complex a little too weakly.", "charges_and_bond_orders": "Charges, Wiberg's bond orders (both in intrinsic atomic orbitals) and frontier levels are ωB97M-V's in SMD. Atoms are numbered by their lines in that point's own structure, and angles are in degrees.", "free_energies": "A free energy adds to each method's energy the zero-point and thermal terms of a rigid rotor and harmonic oscillator, with Grimme's free-rotor entropy for soft modes, at 1 mol/L. Each state is the lowest arrangement that was found for it, with no symmetry number or entropy of conformers, so values are for one bond. Changes of conformer and of hydrogen bonds, the moves of protons away from an intermediate's centre or within the reactants' and products' complexes, and a metal's uptake of water are all taken to be fast.", "barriers_and_rates": "The barrier is the largest rise in free energy along the path, from the separate reactants, their complex, or any intermediate that is reached before that rise's top. B3LYP-D4, with estimated thermal terms, judges which minima off the path are so reached. But where such a minimum seemed deep enough to raise the barrier, and its way in lay within about 30 kJ/mol of that top, ωB97M-V at 25 °C settles it for all methods. Every method's barrier is along the path that is lowest by ωB97M-V, which needn't be its own lowest. Rates are Eyring's, with no tunnelling or recrossing. The continuum is that of pure water at 25 °C at every temperature, which is a rough stand-in for a hot or concentrated bath, and its own entropy is counted in the energy. Bringing molecules together costs a gas's entropy here, so a barrier from the separate reactants probably grows too fast with temperature, by roughly 15 kJ/mol in 100 K, and these rates give no reliable activation energy."}, "known_errors": "These calculations missed their check against measurements, in every method. On 31 measured rates of molecules in water, ωB97M-V's barriers are 13 kJ/mol (17%) off on average, which is over a hundredfold in rate. It orders 49 of 53 clearly different pairs of molecules' rates rightly, but its differences are about as far off as the measured ones are large. Against 19 etch rates of Si, Ge and their compounds, each taken as one site's barrier, it's 27 kJ/mol (30%) off, and orders only 16 of 21 clear pairs rightly, so it doesn't predict selectivities. Its 22 activation energies are 30 kJ/mol (51%) too low on average. No molecule tested an oxidation, fluoride's attack on Si, or any bond of Si or Ge but Si–O, and nothing tested HfO₂, ZrO₂, a low-k film or any III–V compound but AlN. For bonds of Ge, ωB97M-V rightly makes SiGe slower than Si in TMAH, but with a barrier 40 kJ/mol (46%) too high. That of Ge in H₂O₂ is 57 (83%) too high, which wrongly makes it slower than Si there, though it really etches far faster. In our oxidations by peroxides, ωB97M-V is on average 14 kJ/mol (about 12% of the barrier) above CCSD(T) at 100 highest saddles whose O–O is over 1.7 Å, by up to 49, but on average level with it at 292 shorter ones. So a barrier with a long O–O is probably too high, and its choice between two mechanisms with unlike O–O lengths is unreliable. The products' complex is the lowest oxidised form that was found, which may lie further steps beyond the last saddle. In our own tests, three new searches in place of the one, with an earlier and less thorough way of following them up, moved 102 barriers by 4 kJ/mol (6%) on average, 13 of them by over 10, and by at most 26. Converging and vibrating the structures again in a triple-zeta basis on every atom moved 21 smaller cases' barriers by 1.2 kJ/mol (1.4%) on average, and by at most 4. The forces leave out the grid's response. Adding it, on a finer grid, moved 34 structures' free energies by 0.3 kJ/mol on average (0.4% of a typical barrier), and by at most 3.", "separate_reactants": {"about": "The zero of every level is the cluster alone at 1 mol/L, and the etchant together with its waters at 1 mol/L, each in the continuum.", "cluster": {"centre": "Si2", "centre's_charge": 1.71, "centre's_neighbours": [{"atoms": "Si2–Ge5", "group": "GeH₃, which leaves", "length_ang": 2.375, "bond_order": 0.94, "charge": 0.2}, {"atoms": "Si2–F1", "group": "F", "length_ang": 1.605, "bond_order": 0.64, "charge": -0.58, "hydrogen_bonds_accepted": 0, "angle_from_the_leaving_atom": 114}, {"atoms": "Si2–F3", "group": "F", "length_ang": 1.605, "bond_order": 0.64, "charge": -0.58, "hydrogen_bonds_accepted": 0, "angle_from_the_leaving_atom": 114}, {"atoms": "Si2–F4", "group": "F", "length_ang": 1.605, "bond_order": 0.64, "charge": -0.58, "hydrogen_bonds_accepted": 0, "angle_from_the_leaving_atom": 114}], "highest_filled_eV": -11.028, "lowest_empty_eV": 0.856}, "etchant_with_its_waters": {"molecules": "C₂H₄O₃ + 3 H₂O", "highest_filled_eV": -11.032}}, "mechanism": "oxidation in several steps", "lowest_path_found": [{"point": "the reactants' complex", "molecules": "GeSiH₃F₃ + C₂H₄O₃ + 3 H₂O", "free_energy_at_25_C_kJ_per_mol": {"ωB97M-V": 27.0, "PBE0-D3(BJ)": 31.4, "r²SCAN-D4": 26.0, "LC-ωPBE-D3(BJ)": 30.8, "ωB97M-V in C-PCM": 30.6}, "energy_without_thermal_terms_by_ωB97M-V_kJ_per_mol": -28.9, "centre": "Si2", "centre's_charge": 1.68, "centre's_neighbours": [{"atoms": "Si2–Ge5", "group": "GeH₃, which leaves", "length_ang": 2.372, "bond_order": 0.93, "charge": 0.2}, {"atoms": "Si2–F1", "group": "F", "length_ang": 1.622, "bond_order": 0.62, "charge": -0.59, "hydrogen_bonds_accepted": 0, "angle_from_the_leaving_atom": 108}, {"atoms": "Si2–F3", "group": "F", "length_ang": 1.606, "bond_order": 0.64, "charge": -0.57, "hydrogen_bonds_accepted": 0, "angle_from_the_leaving_atom": 117}, {"atoms": "Si2–F4", "group": "F", "length_ang": 1.606, "bond_order": 0.64, "charge": -0.58, "hydrogen_bonds_accepted": 0, "angle_from_the_leaving_atom": 118}]}, {"point": "saddle 1", "what": "Between the two ends of its descents, Si2–O6 forms and H17 moves from O6 to O11.", "unstable_mode_per_cm": "296i", "that_mode_mostly_changes": ["O11–H17", "O6–H17"], "free_energy_at_25_C_kJ_per_mol": {"ωB97M-V": 35.5, "PBE0-D3(BJ)": 35.6, "r²SCAN-D4": 26.6, "LC-ωPBE-D3(BJ)": 34.7, "ωB97M-V in C-PCM": 42.3}, "energy_without_thermal_terms_by_ωB97M-V_kJ_per_mol": -17.2, "centre": "Si2", "centre's_charge": 1.66, "centre's_neighbours": [{"atoms": "Si2–Ge5", "group": "GeH₃, which leaves", "length_ang": 2.381, "bond_order": 0.91, "charge": 0.17}, {"atoms": "Si2–F1", "group": "F", "length_ang": 1.658, "bond_order": 0.56, "charge": -0.62, "hydrogen_bonds_accepted": 0, "angle_from_the_leaving_atom": 98}, {"atoms": "Si2–F3", "group": "F", "length_ang": 1.622, "bond_order": 0.62, "charge": -0.59, "hydrogen_bonds_accepted": 0, "angle_from_the_leaving_atom": 123}, {"atoms": "Si2–F4", "group": "F", "length_ang": 1.625, "bond_order": 0.61, "charge": -0.59, "hydrogen_bonds_accepted": 0, "angle_from_the_leaving_atom": 121}, {"atoms": "Si2–O6", "group": "OH(O)", "length_ang": 2.092, "bond_order": 0.28, "charge": -0.41, "hydrogen_bonds_accepted": 0, "angle_from_the_leaving_atom": 87}], "other_changing_bonds": [{"atoms": "O6–H17", "length_ang": 1.158, "bond_order": 0.47}, {"atoms": "O11–H17", "length_ang": 1.262, "bond_order": 0.37}]}, {"point": "intermediate 1", "what": "an adduct", "molecules": "GeSiC₂H₆O₃F₃⁻ + H₃O⁺ + 2 H₂O", "free_energy_at_25_C_kJ_per_mol": {"ωB97M-V": 27.6, "PBE0-D3(BJ)": 24.8, "r²SCAN-D4": 11.6, "LC-ωPBE-D3(BJ)": 28.7, "ωB97M-V in C-PCM": 39.6}, "energy_without_thermal_terms_by_ωB97M-V_kJ_per_mol": -34.0, "centre": "Si2", "centre's_charge": 1.68, "centre's_neighbours": [{"atoms": "Si2–Ge5", "group": "GeH₃, which leaves", "length_ang": 2.41, "bond_order": 0.85, "charge": 0.12}, {"atoms": "Si2–F1", "group": "F", "length_ang": 1.693, "bond_order": 0.51, "charge": -0.64, "hydrogen_bonds_accepted": 0, "angle_from_the_leaving_atom": 90}, {"atoms": "Si2–F3", "group": "F", "length_ang": 1.641, "bond_order": 0.59, "charge": -0.6, "hydrogen_bonds_accepted": 0, "angle_from_the_leaving_atom": 126}, {"atoms": "Si2–F4", "group": "F", "length_ang": 1.639, "bond_order": 0.59, "charge": -0.6, "hydrogen_bonds_accepted": 0, "angle_from_the_leaving_atom": 125}, {"atoms": "Si2–O6", "group": "O(O)", "length_ang": 1.809, "bond_order": 0.5, "charge": -0.52, "hydrogen_bonds_accepted": 1, "angle_from_the_leaving_atom": 85}]}, {"point": "saddle 2", "what": "Between the two ends of its descents, Ge5–O6 forms, Si2–Ge5 breaks, O6–O7 breaks and H23 moves from O12 to O10.", "unstable_mode_per_cm": "456i", "that_mode_mostly_changes": ["O6–O7", "Ge5–O6"], "free_energy_at_25_C_kJ_per_mol": {"ωB97M-V": 49.5, "PBE0-D3(BJ)": 35.0, "r²SCAN-D4": 3.1, "LC-ωPBE-D3(BJ)": 65.7, "ωB97M-V in C-PCM": 61.5}, "energy_without_thermal_terms_by_ωB97M-V_kJ_per_mol": -5.4, "centre": "Si2", "centre's_charge": 1.76, "centre's_neighbours": [{"atoms": "Si2–Ge5", "group": "GeH₃, which leaves", "length_ang": 2.481, "bond_order": 0.68, "charge": 0.17}, {"atoms": "Si2–F1", "group": "F", "length_ang": 1.63, "bond_order": 0.61, "charge": -0.59, "hydrogen_bonds_accepted": 0, "angle_from_the_leaving_atom": 126}, {"atoms": "Si2–F3", "group": "F", "length_ang": 1.643, "bond_order": 0.58, "charge": -0.59, "hydrogen_bonds_accepted": 1, "angle_from_the_leaving_atom": 128}, {"atoms": "Si2–F4", "group": "F", "length_ang": 1.672, "bond_order": 0.53, "charge": -0.62, "hydrogen_bonds_accepted": 0, "angle_from_the_leaving_atom": 87}, {"atoms": "Si2–O6", "group": "O(O)", "length_ang": 1.704, "bond_order": 0.64, "charge": -0.56, "hydrogen_bonds_accepted": 0, "angle_from_the_leaving_atom": 74}], "other_changing_bonds": [{"atoms": "Ge5–O6", "length_ang": 2.605, "bond_order": 0.17}, {"atoms": "O6–O7", "length_ang": 1.642, "bond_order": 0.71}]}, {"point": "the products' complex", "molecules": "GeSiH₅O₂F₃ + C₂H₄O₂ + 2 H₂O", "free_energy_at_25_C_kJ_per_mol": {"ωB97M-V": -454.5, "PBE0-D3(BJ)": -435.5, "r²SCAN-D4": -447.9, "LC-ωPBE-D3(BJ)": -451.2, "ωB97M-V in C-PCM": -450.1}, "energy_without_thermal_terms_by_ωB97M-V_kJ_per_mol": -523.4, "centre": "Si2", "centre's_charge": 2.02, "centre's_neighbours": [{"atoms": "Si2–Ge5", "group": "GeH₃(O), which leaves", "length_ang": 3.135, "bond_order": 0, "charge": 0.83}, {"atoms": "Si2–F1", "group": "F", "length_ang": 1.628, "bond_order": 0.6, "charge": -0.6, "hydrogen_bonds_accepted": 0}, {"atoms": "Si2–F3", "group": "F", "length_ang": 1.627, "bond_order": 0.6, "charge": -0.6, "hydrogen_bonds_accepted": 0}, {"atoms": "Si2–F4", "group": "F", "length_ang": 1.677, "bond_order": 0.54, "charge": -0.62, "hydrogen_bonds_accepted": 0}, {"atoms": "Si2–O6", "group": "O(Ge)", "length_ang": 1.635, "bond_order": 0.74, "charge": -0.97, "hydrogen_bonds_accepted": 1}, {"atoms": "Si2–O13", "group": "OH₂", "length_ang": 1.86, "bond_order": 0.43, "charge": -0.71, "hydrogen_bonds_accepted": 0}], "imaginary_modes_counted_as_real_per_cm": ["20i"]}], "barrier": {"at_25_C_kJ_per_mol": {"ωB97M-V": 49.5, "PBE0-D3(BJ)": 35.6, "r²SCAN-D4": 26.6, "LC-ωPBE-D3(BJ)": 65.7, "ωB97M-V in C-PCM": 61.5}, "range_over_the_methods_kJ_per_mol": 39.1, "that_range_as_percent_of_ωB97M-V's_barrier": 79, "by_ωB97M-V_it_runs": "from the separate reactants to saddle 2", "its_parts_by_ωB97M-V_kJ_per_mol": {"energy_in_a_vacuum": 34.4, "the_continuum": -39.8, "zero_point_energy": 1.1, "thermal_enthalpy": 0.3, "minus_T_times_entropy": 53.4}, "the_same_rise_by_the_structures'_B3LYP-D4_kJ_per_mol": 29.0}, "rates": [{"celsius": 25, "barrier_by_ωB97M-V_kJ_per_mol": 49.5, "log10_of_the_rate_per_second_with_1_mol_per_L_of_etchant": {"ωB97M-V": 4.1, "PBE0-D3(BJ)": 6.6, "r²SCAN-D4": 8.1, "LC-ωPBE-D3(BJ)": 1.3, "ωB97M-V in C-PCM": 2.0}, "log10_of_the_dilute_rate_constant_from_the_separate_reactants_by_ωB97M-V_L_per_mol_s": 4.1}, {"celsius": 80, "barrier_by_ωB97M-V_kJ_per_mol": 59.7, "log10_of_the_rate_per_second_with_1_mol_per_L_of_etchant": {"ωB97M-V": 4.0, "PBE0-D3(BJ)": 6.0, "r²SCAN-D4": 7.4, "LC-ωPBE-D3(BJ)": 1.6, "ωB97M-V in C-PCM": 2.2}}], "another_path": {"mechanism": "oxidation in several steps", "points": ["the reactants' complex", "saddle 1", "intermediate 1", {"point": "saddle 3", "what": "Between the two ends of its descents, Si2–O10 forms.", "unstable_mode_per_cm": "80i", "that_mode_mostly_changes": ["Si2–O10"], "free_energy_at_25_C_kJ_per_mol": {"ωB97M-V": 51.0, "PBE0-D3(BJ)": 56.1, "r²SCAN-D4": 44.0, "LC-ωPBE-D3(BJ)": 52.7, "ωB97M-V in C-PCM": 63.2}, "energy_without_thermal_terms_by_ωB97M-V_kJ_per_mol": -13.2, "centre": "Si2", "centre's_charge": 1.62, "centre's_neighbours": [{"atoms": "Si2–Ge5", "group": "GeH₃, which leaves", "length_ang": 2.394, "bond_order": 0.88, "charge": 0.14}, {"atoms": "Si2–F1", "group": "F", "length_ang": 1.748, "bond_order": 0.45, "charge": -0.6, "hydrogen_bonds_accepted": 1, "angle_from_the_leaving_atom": 91}, {"atoms": "Si2–F3", "group": "F", "length_ang": 1.691, "bond_order": 0.51, "charge": -0.63, "hydrogen_bonds_accepted": 0, "angle_from_the_leaving_atom": 92}, {"atoms": "Si2–F4", "group": "F", "length_ang": 1.649, "bond_order": 0.57, "charge": -0.61, "hydrogen_bonds_accepted": 0, "angle_from_the_leaving_atom": 110}, {"atoms": "Si2–O6", "group": "O(O)", "length_ang": 1.792, "bond_order": 0.55, "charge": -0.49, "hydrogen_bonds_accepted": 1, "angle_from_the_leaving_atom": 152}, {"atoms": "Si2–O10", "group": "O(C)", "length_ang": 2.467, "bond_order": 0.13, "charge": -0.55, "hydrogen_bonds_accepted": 0, "angle_from_the_leaving_atom": 82}], "other_imaginary_modes_counted_as_real_per_cm": ["37i"]}, {"point": "intermediate 2", "what": "an adduct", "molecules": "GeSiC₂H₆O₃F₃⁻ + H₃O⁺ + 2 H₂O", "free_energy_at_25_C_kJ_per_mol": {"ωB97M-V": 27.2, "PBE0-D3(BJ)": 28.5, "r²SCAN-D4": 14.1, "LC-ωPBE-D3(BJ)": 28.0, "ωB97M-V in C-PCM": 41.1}, "energy_without_thermal_terms_by_ωB97M-V_kJ_per_mol": -36.9, "centre": "Si2", "centre's_charge": 1.64, "centre's_neighbours": [{"atoms": "Si2–Ge5", "group": "GeH₃, which leaves", "length_ang": 2.42, "bond_order": 0.8, "charge": 0.08}, {"atoms": "Si2–F1", "group": "F", "length_ang": 1.698, "bond_order": 0.5, "charge": -0.65, "hydrogen_bonds_accepted": 0, "angle_from_the_leaving_atom": 95}, {"atoms": "Si2–F3", "group": "F", "length_ang": 1.671, "bond_order": 0.53, "charge": -0.63, "hydrogen_bonds_accepted": 0, "angle_from_the_leaving_atom": 102}, {"atoms": "Si2–F4", "group": "F", "length_ang": 1.759, "bond_order": 0.44, "charge": -0.6, "hydrogen_bonds_accepted": 1, "angle_from_the_leaving_atom": 94}, {"atoms": "Si2–O6", "group": "O(O)", "length_ang": 1.836, "bond_order": 0.49, "charge": -0.49, "hydrogen_bonds_accepted": 1, "angle_from_the_leaving_atom": 87}, {"atoms": "Si2–O10", "group": "O(C)", "length_ang": 1.918, "bond_order": 0.38, "charge": -0.52, "hydrogen_bonds_accepted": 0, "angle_from_the_leaving_atom": 168}]}, {"point": "saddle 4", "what": "Between the two ends of its descents, Ge5–O6 forms, Si2–Ge5 breaks and O6–O7 breaks.", "unstable_mode_per_cm": "494i", "that_mode_mostly_changes": ["O6–O7", "Ge5–O6"], "free_energy_at_25_C_kJ_per_mol": {"ωB97M-V": 51.6, "PBE0-D3(BJ)": 43.6, "r²SCAN-D4": 10.0, "LC-ωPBE-D3(BJ)": 64.7, "ωB97M-V in C-PCM": 65.6}, "energy_without_thermal_terms_by_ωB97M-V_kJ_per_mol": -12.2, "centre": "Si2", "centre's_charge": 1.7, "centre's_neighbours": [{"atoms": "Si2–Ge5", "group": "GeH₃, which leaves", "length_ang": 2.478, "bond_order": 0.67, "charge": 0.11}, {"atoms": "Si2–F1", "group": "F", "length_ang": 1.698, "bond_order": 0.5, "charge": -0.65, "hydrogen_bonds_accepted": 0, "angle_from_the_leaving_atom": 94}, {"atoms": "Si2–F3", "group": "F", "length_ang": 1.663, "bond_order": 0.54, "charge": -0.62, "hydrogen_bonds_accepted": 0, "angle_from_the_leaving_atom": 102}, {"atoms": "Si2–F4", "group": "F", "length_ang": 1.76, "bond_order": 0.43, "charge": -0.6, "hydrogen_bonds_accepted": 1, "angle_from_the_leaving_atom": 92}, {"atoms": "Si2–O6", "group": "O(O)", "length_ang": 1.756, "bond_order": 0.56, "charge": -0.51, "hydrogen_bonds_accepted": 1, "angle_from_the_leaving_atom": 78}, {"atoms": "Si2–O10", "group": "O(C)", "length_ang": 1.862, "bond_order": 0.41, "charge": -0.55, "hydrogen_bonds_accepted": 0, "angle_from_the_leaving_atom": 163}], "other_changing_bonds": [{"atoms": "Ge5–O6", "length_ang": 2.719, "bond_order": 0.13}, {"atoms": "O6–O7", "length_ang": 1.619, "bond_order": 0.76}]}, "the products' complex"], "barrier_at_25_C_kJ_per_mol": {"ωB97M-V": 51.6, "PBE0-D3(BJ)": 56.1, "r²SCAN-D4": 44.0, "LC-ωPBE-D3(BJ)": 64.7, "ωB97M-V in C-PCM": 65.6}}, "net_reaction": {"about": "That bond's reaction with the neutral reagent, between separate molecules in the continuum with no explicit water, each at 1 mol/L but for water, which is pure. The path's own products may differ from these, as by taking up water. Against eight measured equilibria, ωB97M-V's net reactions are 28 kJ/mol (109%) too favourable for the four in which HF replaces a borate's OH, and 6 (47%) off on average for the rest.", "smiles": "CC(=O)OO + F[Si](F)(F)[GeH3] >> CC(=O)O + F[Si](F)(F)[O][GeH3]", "free_energy_at_25_C_kJ_per_mol": {"ωB97M-V": -471.3, "PBE0-D3(BJ)": -450.4, "r²SCAN-D4": -455.8, "LC-ωPBE-D3(BJ)": -466.1, "CCSD(T)": -479.2, "ωB97M-V in C-PCM": -468.8}, "energy_without_thermal_terms_by_ωB97M-V_kJ_per_mol": -478.1}, "other_saddles_or_held_points": {"about": "These are the structures' own B3LYP-D4 energies, with no thermal terms, above the reactants' complex. None is on the paths above.", "list": [{"between": ["the products' complex", "an adduct"], "is_a_saddle": true, "energy_kJ_per_mol": 14.6, "changing_bonds_ang": ["Si–Ge 2.50", "Si–O 1.78", "Ge–O 2.71", "O–O 1.60"]}, {"between": ["intermediate 1", "an adduct"], "is_a_saddle": true, "energy_kJ_per_mol": 19.6, "changing_bonds_ang": ["Si–O 2.74"]}]}, "starts_in_the_search": 7901, "series": ["Si–GeH₃, with F or GeH₃ on the centre, in which what changes is the number of GeH₃ groups on the centre", "Si–GeH₃, with H or F on the centre, in which what changes is the number of F groups on the centre", "Si–GeH₃, with OH or F on the centre, in which what changes is the number of F groups on the centre", "MF₃–M′H₃, in which what changes is the elements M and M′", "SiF₃–GeH₃ with each etchant"], "structures_ang": {"the separate cluster": ["F -0.537 0.198 -2.225", "Si 0.325 -0.375 -0.998", "F 0.239 -1.971 -1.153", "F 1.845 -0.012 -1.363", "Ge -0.368 0.425 1.128", "H -0.158 1.944 1.137", "H 0.503 -0.270 2.182", "H -1.849 0.060 1.293"], "the reactants' complex": ["F 2.880 -1.894 1.113", "Si 1.896 -1.246 -0.001", "F 1.004 -0.269 0.909", "F 1.006 -2.521 -0.402", "Ge 3.237 -0.249 -1.684", "O -2.254 -0.675 -0.507", "O -1.841 -1.396 0.655", "C -1.750 -0.625 1.760", "C -1.365 -1.454 2.947", "O -1.972 0.569 1.771", "O 0.060 -0.255 -1.677", "O -2.189 2.578 -0.167", "O 0.072 2.411 -1.675", "H 2.952 1.259 -1.690", "H 2.873 -0.878 -3.035", "H 4.715 -0.513 -1.350", "H -1.373 -0.538 -0.987", "H -2.257 -1.570 3.584", "H -0.998 -2.445 2.653", "H -0.600 -0.912 3.519", "H 0.114 0.741 -1.743", "H 0.103 -0.587 -2.587", "H -2.156 1.819 0.457", "H -2.267 3.362 0.397", "H -0.719 2.554 -1.094", "H 0.829 2.736 -1.165"], "saddle 1": ["F -3.536 1.921 -0.411", "Si -2.207 0.939 -0.277", "F -3.029 -0.444 -0.476", "F -1.517 1.457 -1.654", "Ge -1.426 1.700 1.840", "O -0.505 -0.274 -0.360", "O -0.551 -1.399 0.513", "C 0.584 -1.525 1.248", "C 0.458 -2.669 2.203", "O 1.536 -0.784 1.134", "O 0.335 -1.097 -2.472", "O 2.005 1.613 -0.284", "O 1.936 0.915 -2.913", "H -2.555 2.443 2.577", "H -0.265 2.679 1.584", "H -0.919 0.543 2.713", "H -0.146 -0.691 -1.379", "H -0.342 -3.361 1.913", "H 1.423 -3.190 2.266", "H 0.224 -2.246 3.195", "H -0.365 -1.130 -3.145", "H 0.975 -0.363 -2.750", "H 1.311 2.257 -0.076", "H 1.723 0.792 0.175", "H 2.838 0.692 -3.190", "H 2.015 1.222 -1.971"], "intermediate 1": ["F 2.626 2.652 1.586", "Si 1.282 1.723 1.142", "F 1.665 0.578 2.254", "F 0.242 2.796 1.815", "Ge 2.006 1.756 -1.156", "O -0.073 0.698 0.524", "O -0.981 0.238 1.567", "C -0.925 -1.086 1.767", "C -1.833 -1.493 2.889", "O -0.219 -1.847 1.130", "O -0.668 -1.052 -2.893", "O -1.806 0.742 -1.565", "O 1.033 -1.922 -1.282", "H 0.895 1.599 -2.210", "H 2.760 3.071 -1.453", "H 3.010 0.599 -1.373", "H -1.173 0.851 -0.811", "H -1.200 -1.795 3.738", "H -2.496 -0.677 3.201", "H -2.420 -2.367 2.569", "H -1.296 -1.767 -3.095", "H 0.066 -1.434 -2.230", "H -1.803 1.591 -2.034", "H -1.186 -0.291 -2.377", "H 0.653 -1.774 -0.382", "H 1.843 -1.388 -1.322"], "saddle 2": ["F -2.049 1.666 -2.390", "Si -0.603 1.136 -1.856", "F -0.494 -0.439 -2.311", "F 0.232 1.672 -3.202", "Ge 1.016 2.436 -0.499", "O -1.035 0.853 -0.232", "O -2.389 -0.053 -0.025", "C -2.184 -1.117 0.707", "C -3.454 -1.886 0.973", "O -1.097 -1.480 1.158", "O 2.196 -1.220 -1.595", "O 1.448 -1.265 0.858", "O 2.593 0.518 2.310", "H 0.832 2.567 1.024", "H 0.989 3.861 -1.100", "H 2.405 1.818 -0.773", "H 1.752 -1.199 -0.119", "H -4.308 -1.486 0.412", "H -3.283 -2.940 0.711", "H -3.663 -1.829 2.053", "H 2.701 -0.415 -1.797", "H 1.381 -1.145 -2.123", "H 0.438 -1.212 0.910", "H 1.871 -0.522 1.420", "H 2.538 0.289 3.252", "H 2.167 1.389 2.235"], "the products' complex": ["F -0.566 3.046 1.546", "Si 0.579 2.224 0.729", "F 1.063 2.725 -0.741", "F 1.790 3.119 1.468", "Ge 2.596 0.364 2.244", "O 1.082 0.770 1.282", "O -0.247 -0.213 -2.083", "C -0.190 -1.439 -2.229", "C 0.049 -2.079 -3.565", "O -0.321 -2.291 -1.241", "O -2.795 0.360 1.272", "O -0.583 -1.402 1.148", "O -0.847 1.439 -0.171", "H 3.797 0.839 1.418", "H 2.514 -1.163 2.356", "H 2.475 1.069 3.601", "H 0.042 -0.640 1.227", "H -0.721 -2.842 -3.754", "H 1.023 -2.594 -3.543", "H 0.045 -1.327 -4.362", "H -3.645 0.255 0.815", "H -3.006 0.797 2.113", "H -1.462 -0.987 1.265", "H -0.446 -1.856 -0.316", "H -0.618 0.735 -0.858", "H -1.607 1.089 0.379"], "saddle 3": ["F 0.864 -1.064 -0.130", "Si 0.349 -0.907 -1.793", "F -0.316 -0.647 -3.325", "F 1.887 -0.584 -2.292", "Ge -0.072 -3.260 -1.918", "O -0.158 0.772 -1.424", "O -0.832 0.984 -0.183", "C -1.754 0.038 0.052", "C -2.531 0.294 1.299", "O -1.859 -0.922 -0.693", "O 0.592 1.672 3.058", "O 1.991 2.444 -0.767", "O 2.103 0.813 1.181", "H -1.403 -3.570 -2.642", "H 1.037 -3.992 -2.717", "H -0.142 -3.948 -0.534", "H 1.652 0.033 0.750", "H -2.401 1.324 1.653", "H -3.591 0.080 1.106", "H -2.171 -0.408 2.069", "H 0.569 1.079 3.828", "H -0.330 1.726 2.755", "H 1.210 2.017 -1.184", "H 1.705 3.343 -0.537", "H 1.491 1.138 1.942", "H 2.111 1.546 0.448"], "intermediate 2": ["F 0.800 -2.358 -2.062", "Si 1.176 -0.886 -1.304", "F 2.005 -0.383 -2.665", "F 1.367 0.743 -0.670", "Ge 2.967 -1.786 0.052", "O 0.046 -1.285 0.087", "O -1.331 -0.863 -0.134", "C -1.457 -0.307 -1.312", "C -2.812 0.171 -1.669", "O -0.456 -0.206 -2.047", "O 0.288 -0.510 2.714", "O 0.476 1.725 1.526", "O -1.910 2.581 1.127", "H 2.674 -3.193 0.636", "H 3.348 -0.904 1.270", "H 4.278 -1.952 -0.763", "H 0.402 0.872 2.111", "H -2.761 1.262 -1.820", "H -3.538 -0.070 -0.884", "H -3.105 -0.291 -2.624", "H 0.833 1.396 0.648", "H 1.122 -0.783 3.128", "H -0.473 2.078 1.357", "H 0.253 -0.987 1.852", "H -1.983 3.545 1.221", "H -2.212 2.392 0.223"], "saddle 4": ["F 0.801 -2.278 -2.160", "Si 1.156 -0.834 -1.340", "F 2.035 -0.322 -2.657", "F 1.458 0.758 -0.651", "Ge 2.901 -1.870 0.082", "O 0.238 -1.320 0.075", "O -1.320 -0.908 -0.079", "C -1.450 -0.306 -1.210", "C -2.810 0.162 -1.588", "O -0.453 -0.135 -1.962", "O 0.288 -0.470 2.704", "O 0.454 1.752 1.487", "O -1.939 2.522 0.971", "H 2.673 -3.362 0.416", "H 3.172 -1.140 1.419", "H 4.229 -1.806 -0.724", "H 0.381 0.907 2.082", "H -2.751 1.231 -1.844", "H -3.528 -0.005 -0.777", "H -3.118 -0.388 -2.491", "H 0.854 1.419 0.629", "H 1.101 -0.694 3.185", "H -0.498 2.075 1.277", "H 0.341 -0.965 1.854", "H -2.112 3.424 1.287", "H -2.105 2.554 0.015"]}, "run_times": ["search by a learned potential (OrbMol-v2) plus a model of solvation (26 atoms): 667 s on 32 vCPUs (AMD EPYC).", "convergence of saddles, with the descents to their ends, by B3LYP-D4 in C-PCM water, in PySCF, 6 runs (26 atoms): 506 to 1,055 s each on 8 vCPUs (AMD EPYC, Intel Xeon).", "relaxation of the lowest candidates by B3LYP-D4 in C-PCM water, in PySCF, 5 runs (26 atoms): 45 to 789 s each on 8 vCPUs (AMD EPYC, Intel Xeon).", "vibrations by B3LYP-D4 in C-PCM water, in PySCF, 9 runs (18 to 26 atoms): 214 to 1,127 s each on 16 vCPUs (AMD EPYC).", "def2-TZVPD single points in PySCF, in four functionals in SMD water, and in ωB97M-V also in C-PCM and a vacuum, 10 runs (26 atoms): 560 to 826 s each on 8 vCPUs (AMD EPYC, Intel Xeon).", "search by a learned potential (OrbMol-v2) plus a model of solvation, 4 runs (8 to 9 atoms): 22 to 279 s each on 4 vCPUs (AMD EPYC).", "relaxation of the lowest candidates by B3LYP-D4 in C-PCM water, in PySCF, 5 runs (8 to 18 atoms): 26 to 270 s each on 4 vCPUs (AMD EPYC).", "vibrations by B3LYP-D4 in C-PCM water, in PySCF, 4 runs (8 to 9 atoms): 50 to 135 s each on 4 vCPUs (AMD EPYC).", "search by a learned potential (OrbMol-v2) plus a model of solvation (18 atoms): 634 s on 16 vCPUs (AMD EPYC).", "def2-TZVPD single points in PySCF, in four functionals in SMD water, and in ωB97M-V also in C-PCM and a vacuum, 5 runs (8 to 18 atoms): 44 to 325 s each on 4 vCPUs (AMD EPYC)."]}